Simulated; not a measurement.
{"formula": "LiNpAsO", "space_group": "P4/nmm", "property": "band gap", "method": {"name": "HSE06, without phonons or spin–orbit coupling", "program": "dft"}, "notes": ["HSE06 exaggerates a metal's splitting of the spins, and can make a half-metal of one that really has no such gap, or no moments.", "The calculation keeps the crystal's symmetry, so it could miss a gap that needs orbitals or charges to order, or atoms to pair.", "The remaining notes are on the crystal's structure and ground state.", "A partly filled 5f shell has several states in r²SCAN, and a calculation can end in one that is up to 0.1 eV per atom above the lowest, with another gap and another ranking of the magnetic orders. In our tests, r²SCAN's volumes for metals with moments on uranium, plutonium or americium ran from 6% too small to 15% too large.", "The ground state's moments on neptunium are the spins alone, without the orbital moments that spin–orbit coupling brings. The real moments on neptunium, and their order, may be quite different, and in many such metals they vanish.", "DFT can miss strong correlation in the 5f bands of neptunium, so the real states at the Fermi level may be quite different.", "r²SCAN can give a metal moments that are too large, or that the real one lacks, and can choose the wrong order."], "caution": "Some of these results are doubtful; see the notes after them.", "values": {"band_gap_eV": 0.0, "gap_of_one_spin_eV": 1.25}, "structure": {"origin_choice": 2, "cell": {"a": 3.862, "c": 8.914}, "sites": [["Li", "2a", 0.75, 0.25, 0], ["Np", "2c", 0.25, 0.25, 0.3554], ["As", "2c", 0.25, 0.25, 0.8086], ["O", "2b", 0.75, 0.25, 0.5]], "relaxed_in": "r²SCAN", "starting_structure": "a calculated one from the Alexandria database"}, "ground_state": {"method": "r²SCAN", "program": "dft", "energy_above_hull_meV_per_atom": 0, "band_gap_eV": 0.0, "band_gap_with_spin_orbit_eV": 0.0, "magnetic_order": "ferromagnetic", "kind_of_order_is_decided_in_this_method": false}, "notes_on_the_results": {"notes": ["The bands touch, cross or nearly do, so any gap is under 0.05 eV.", "The band edges aren't followed once the gap has closed, so how far the bands overlap or have crossed is unknown.", "It is a half-metal in HSE06: the minority spin has a gap of 1.25 eV, with the Fermi level about 0.2 eV above the gap's lower edge.", "HSE06's state is the lower of two that were found with the d or f orbitals filled differently, by 1 meV per atom.", "In r²SCAN it isn't a half-metal.", "The remaining notes are on the crystal's structure and ground state.", "The magnetic order is undecided, since an order that lay near or below parallel spins in rougher runs has no final run on this structure.", "A distortion to a lower symmetry strains the crystal by up to 0.4% and shifts atoms by up to 0.01 Å, which is averaged out in the structure that is given.", "The ground state's bands, in r²SCAN, touch or overlap only slightly, and that functional can close a real gap.", "Spin–orbit coupling takes the ground state's density of states at the Fermi level from 0.06 to 0.08 per eV per atom."], "on_the_method": {"known_error": "In our tests HSE06 and r²SCAN disagreed on which magnets are half-metals, as on Co₂MnSi and Co₂FeSi, and we have no test of one spin's gap against measurement."}}, "run_times": {"this_property": ["HSE06 single point with band energies, 2 runs (8 atoms, 147 k-points, bands at 6 k-points, spin-polarised): 8.3 to 78 min each on 16 vCPUs (Intel Xeon).", "PBEsol+U single point, 4 runs (8 atoms, 18 k-points, spin-polarised): 14 to 56 s each on 4 vCPUs (Intel Xeon), summing to 2.0 min.", "PBEsol+U search for the lowest filling of the orbitals (8 atoms, 18 k-points, spin-polarised, light settings): 2.7 min on 4 vCPUs (Intel Xeon).", "Together these used 23 vCPU-hours."]}}